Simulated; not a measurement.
{"formula": "Zr2GaAl2", "space_group": "Fdd2", "property": "relaxed structure and formation energy", "method": {"name": "r²SCAN", "program": "dft", "known_error": "On alloys and other crystals with few anions or none in our tests, it missed measured formation enthalpies by 0.05 eV per atom and volumes by 1.5% on average. Its competing phases and elements may have used any of our builds. Put on one zero, their energies agreed within 0.13 meV per atom in nine of ten, but about one magnetic run in fifty ended in another state."}, "notes": ["A learned potential took the relaxation's first steps, and DFT finished it. No distortion of lower symmetry was looked for, except any that an order of spins or orbitals brings, so the crystal may be unstable against one.", "The hull is built from a list of measured and predicted phases of these elements, in the same method. Most of those were relaxed by a learned potential and then loosely by DFT, which in a few left the potential's cell as it was.", "In our tests the cohesive energies of 22 transition metals missed by 0.4 eV per atom on average, and a compound carries its elements' errors in proportion.", "The states at the Fermi level are averaged over about 0.1 eV.", "The formation energy is relative to ω-Zr (lower in r²SCAN than its usual form), α-Ga and fcc Al.", "Our list of phases has no other structure of this formula, so none was compared."], "structure": {"cell": {"a": 9.567, "b": 13.722, "c": 5.604}, "sites": [["Zr", "16b", 0.0682, 0.1972, 0], ["Ga", "8a", 0, 0, 0.127], ["Al", "16b", 0.0683, 0.1137, 0.5022]], "relaxed_in": "r²SCAN", "before_relaxation": {"source": "a calculated one, made by putting other elements into a structure from the Materials Project or the Crystallography Open Database and relaxing it with the learned potential PET-OMat", "space_group": "Fdd2", "cell": {"a": 9.576, "b": 13.883, "c": 5.589}, "sites": [["Zr", "16b", 0.0693, 0.1974, 0], ["Ga", "8a", 0, 0, 0.1305], ["Al", "16b", 0.0685, 0.1153, 0.5048]]}}, "values": {"formation_energy_eV_per_atom": -0.607, "energy_above_hull_meV_per_atom": 46, "cohesive_energy_eV_per_atom": 4.89, "band_gap_eV": 0.0, "states_at_fermi_level_per_eV_per_atom": 0.43, "unenhanced_sommerfeld_coefficient_mJ_per_K2_per_mol_of_atoms": 1.0, "density_g_per_cm3": 5.53, "volume_Å3_per_atom": 18.39, "magnetic_order": "none", "dimensions_of_bonding": 3, "is_polar": true, "nearest_neighbours_Å": {"Ga–Al": 2.65, "Zr–Ga": 2.83}, "neighbours": {"Zr": "3 Ga (1 at 2.83, 1 at 2.87 and 1 at 3.20 Å), 6 Al at 2.89 to 3.04 Å and 4 Zr at 3.41 Å", "Ga": "4 Al (2 at 2.65 and 2 at 2.70 Å) and 6 Zr (2 at 2.83, 2 at 2.87 and 2 at 3.20 Å)", "Al": "2 Ga at 2.65 and 2.70 Å, 2 Al at 2.79 Å and 6 Zr at 2.89 to 3.04 Å"}, "lowest_mixture_of_other_formulas": [{"formula": "ZrAl2", "space_group": "P6_3/mmc", "share_of_atoms": 0.6, "formation_energy_eV_per_atom": -0.607, "structure_is_from": "the Materials Project"}, {"formula": "ZrGa", "space_group": "I4_1/amd", "share_of_atoms": 0.4, "formation_energy_eV_per_atom": -0.724, "structure_is_from": "the Materials Project"}], "energy_above_that_mixture_meV_per_atom": 46}, "notes_on_the_results": {"notes": ["No lower state came from starting with parallel or opposed spins."]}, "run_times": {"relaxation_and_ground_state": ["The learned potential PET-MAD, first guess at the structure, which DFT may not use (10 atoms): 15 s on 4 vCPUs (AMD EPYC).", "r²SCAN single point, 6 runs (10 atoms): from 12 s (192 k-points, light settings) to 30 s (192 k-points, spin-polarised, light settings) on 4 vCPUs (AMD EPYC), summing to 2.2 min.", "r²SCAN single point, 5 runs (spin-polarised, light settings): from 10 s (10 atoms, 192 k-points) to 13 s (20 atoms, 96 k-points) on 16 vCPUs (AMD EPYC), summing to 58 s.", "r²SCAN relaxation (10 atoms, 245 k-points, 5 steps): 7 s on 16 vCPUs (AMD EPYC).", "r²SCAN single point with band energies (10 atoms, 245 k-points, bands at 195 k-points): 16 s on 16 vCPUs (AMD EPYC).", "Together these used 31 vCPU-minutes."]}}